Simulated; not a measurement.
{"formula": "CdTa(BF4)F6", "space_group": "P2_1/c", "property": "effective masses", "method": {"name": "r²SCAN without spin–orbit coupling or phonons, as the bare bands' conductivity masses, averaged over each edge's carriers at 300 K", "program": "The DFT code and BoltzTraP2 26.3.1"}, "notes": ["A carrier's mass is the harmonic mean over directions.", "The distance to the next band is the least at one k-point, among the states within 0.1 eV of the edge.", "A density-of-states mass gives the effective density of states at 300 K, and can lie under the conductivity mass where a band isn't parabolic.", "Spin–orbit coupling on its heavy atoms can change the masses markedly.", "Values are capped at 50 mₑ. A heavier mass is only rough, and the interpolation's noise can make it far too light.", "Coordinates of k are in the reciprocal axes of the conventional cell.", "The remaining notes are on the crystal's structure and ground state.", "The gap of a halide in r²SCAN is typically 25 to 35% too narrow, by our tests."], "caution": "Some of these results are doubtful; see the notes after them.", "values": {"electron_mass_mₑ": 34, "electron_masses_by_direction_mₑ": {"along b": 23, "at 5° from [101]": 41, "at 9° from [10−1]": "over 50"}, "electron_density_of_states_mass_mₑ": 18, "effective_density_of_conduction_states_at_300_K_per_cm3": 2e+21, "conduction_bottom_at": "zone-boundary point k = (0.5, 0, 0)", "distance_to_the_next_conduction_band_eV": 0.0, "hole_mass_mₑ": 35, "hole_masses_by_direction_mₑ": {"at 3° from the normal to the ab plane": 26, "along b": 26, "at 3° from a": "over 50"}, "hole_density_of_states_mass_mₑ": 16, "effective_density_of_valence_states_at_300_K_per_cm3": 1.6e+21, "valence_top_at": "Γ", "distance_to_the_next_valence_band_eV": 0.0}, "structure": {"cell": {"a": 8.256, "b": 9.415, "c": 8.826, "beta": 94.42}, "sites": [["Cd", "4e", 0.1764, 0.0242, 0.281], ["Ta", "4e", 0.3332, 0.0682, 0.7447], ["B", "4e", 0.0694, 0.7305, 0.5072], ["F", "4e", 0.0039, 0.182, 0.3892], ["F", "4e", 0.0508, 0.1554, 0.0793], ["F", "4e", 0.1006, 0.0621, 0.7504], ["F", "4e", 0.16, 0.6849, 0.9145], ["F", "4e", 0.1745, 0.6339, 0.5851], ["F", "4e", 0.2944, 0.0762, 0.5243], ["F", "4e", 0.3237, 0.2249, 0.244], ["F", "4e", 0.3365, 0.6289, 0.2405], ["F", "4e", 0.362, 0.0793, 0.9557], ["F", "4e", 0.4383, 0.5698, 0.78]], "relaxed_in": "r²SCAN", "starting_structure": "a calculated one from the Materials Project"}, "ground_state": {"method": "r²SCAN", "program": "dft", "energy_above_hull_meV_per_atom": 0, "magnetic_order": "none"}, "notes_on_the_results": {"notes": ["The conduction band comes within 0.02 eV of its bottom at Γ too.", "Electrons, whose edge lies at the zone-boundary point k = (0.5, 0, 0): 23.0 mₑ along b, 41.2 at 5° from [101] and 51 at 9° from [10−1], with a harmonic mean of 34.3. Their band comes within 0.02 eV of that edge at Γ, where the gap counts as direct. Their density-of-states mass, with all bands and valleys, is 18.4 mₑ. At the edge's own wavevector, the next band lies 0.04 eV higher. Among the states within 0.1 eV of the edge, that vertical distance falls to zero.", "Holes, whose edge lies at Γ: 25.7 mₑ at 3° from the normal to the ab plane, 26.4 along b and 100 at 3° from a, with a harmonic mean of 34.7. Their density-of-states mass, with all bands and valleys, is 15.8 mₑ. At the edge's own wavevector, the next band lies 0.05 eV lower. Among the states within 0.1 eV of the edge, that vertical distance falls to zero."], "on_the_method": {"known_error": "We have no test on bands as narrow as its electrons' and holes', whose masses depend strongly on the functional, and whose real carriers often hop as small polarons."}}, "run_times": {"this_property": ["r²SCAN single point with band energies, 5 runs (52 atoms, 16 k-points): from 12 s (bands at 1 k-point) to 2.7 min (bands at 320 k-points) on 16 vCPUs (AMD EPYC), summing to 6.1 min.", "BoltzTraP2, band interpolation and Boltzmann transport (52 atoms, 36 bands, 66 irreducible k-points): 8 s on 4 vCPUs (AMD EPYC).", "Together these used 98 vCPU-minutes."]}}